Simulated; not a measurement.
{"formula": "Sc2Rh5AuB2", "space_group": "P4/mbm", "property": "electric field gradients and quadrupole couplings", "method": {"name": "r²SCAN", "program": "dft", "known_error": "These runs use's own PAW data, which differ from the ground state's."}, "notes": ["The gradients are for atoms at rest. Vzz is the tensor's principal value of largest size. A coupling is the size of eQVzz/h, for the isotope's tabulated quadrupole moment Q (Stone, IAEA, INDC(NDS)-0833, 2021). A site's number counts its element's sites in the structure's order.", "Spin–orbit coupling is left out, which can move the gradients at and beside Au. In our tests it moved some heavy elements' by next to nothing, and Bi's in Bi₂Se₃ by over half."], "caution": "Some of these results are doubtful; see the notes after them.", "values": {"sites": {"Sc": {"Vzz_1e21_V_per_m2": -1.59, "asymmetry": 0.42, "isotope": "45Sc", "quadrupole_coupling_size_MHz": 8.44, "highest_NQR_line_MHz": 1.78}, "Rh1": {"Vzz_1e21_V_per_m2": -9.38, "asymmetry": 0.11}, "Rh2": {"Vzz_1e21_V_per_m2": 4.85, "asymmetry": 0.86}, "Au": {"Vzz_1e21_V_per_m2": 3.82, "asymmetry": 0.0, "Vzz_axis": "along c", "isotope": "197Au", "quadrupole_coupling_size_MHz": 50.5, "highest_NQR_line_MHz": 25.2}, "B": {"Vzz_1e21_V_per_m2": 0.54, "asymmetry": 0.7, "isotope": "11B", "quadrupole_coupling_size_MHz": 0.53, "highest_NQR_line_MHz": 0.286}}}, "structure": {"cell": {"a": 9.365, "c": 3.125}, "sites": [["Sc", "4g", 0.1756, 0.6756, 0], ["Rh", "2c", 0, 0.5, 0.5], ["Rh", "8j", 0.0721, 0.2246, 0.5], ["Au", "2a", 0, 0, 0], ["B", "4g", 0.3757, 0.8757, 0]], "relaxed_in": "r²SCAN", "starting_structure": "a calculated one from the Alexandria database"}, "ground_state": {"method": "r²SCAN", "program": "dft", "energy_above_hull_meV_per_atom": 24, "magnetic_order": "none"}, "notes_on_the_results": {"notes": ["By Löwdin's projections in the DFT code, Au's d orbitals hold 9.62 electrons, and dxy + dx²−y² − (dxz + dyz)/2 − dz² is 0.00, with z along the axis of Vzz. These counts move charge from anions to cations, so they compare only between sites with like neighbours, and to about 0.03 electron. A positive imbalance makes Vzz more positive, but uneven p orbitals, which aren't counted, often outweigh it.", "The gradient at Au is less sure than the known error says. Those of linear gold(I) were 11 to 38% too small, and those of square-planar gold(III) up to 1.9 mm/s off, most of all where the measured one is near zero.", "At Sc, Rh1, Rh2 and B, a coarser mesh of k-points may change the gradient by up to a quarter, or by 0.04 × 10²¹ V/m² where it is small.", "Where the asymmetry is near 1, Vzz's sign and axis say little."]}, "run_times": {"this_property": ["r²SCAN single point with electric field gradients (20 atoms, 700 k-points): 2.2 min on 4 vCPUs (Intel Xeon).", "r²SCAN single point with electric field gradients on a coarser k-mesh as a check (20 atoms, 324 k-points): 68 s on 4 vCPUs (Intel Xeon).", "r²SCAN single point (20 atoms, 324 k-points): 24 s on 16 vCPUs (Intel Xeon).", "Together these used 20 vCPU-minutes."]}}